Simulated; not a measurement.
{"film": "amorphous In–Ga–Zn oxide (In:Ga:Zn = 5:1:3)", "defect": "one H in an oxygen vacancy", "method": "Plane-wave PAW DFT in VASP 6.6.1, with the potentials In_d, Ga_d_GW, Zn, O and H, at 450 eV, in a periodic amorphous cell of about 72 metal atoms, made self-consistent at the one k-point (¼, ¼, ¼). Each run begins with a rough one in PBEsol, which in a charged cell gives a BRMIX warning, as it starts from neutral atoms. Every run is a single point at a structure that r²SCAN relaxed in our DFT code, in a cell that a learned potential had quenched. A defect's structure is a minimum from a search about one site. It needn't be the lowest there, nor its charge the stable one. The cell has one defect for about 100 O, and a uniform background cancels any charge. Its O are matched to the perfect film's by the least movement, which also names any vacant site, and a distance from the defect is from the nearest of that site and its H. r²SCAN and LAK are meta-GGAs, and HSE06 is a screened hybrid. A quadrupole coupling, as NMR sees it, is C_Q = eQV_zz/h, where V_zz is the largest principal value in size of the electric field gradient at the nucleus, with the atoms at rest and no spin. η is that tensor's asymmetry, from 0 to 1, and near 1 the sign of C_Q means little. Q is 2.85783 for ²H, −25.58 for ¹⁷O, 772 for ¹¹⁵In, 107 for ⁷¹Ga and 122 for ⁶⁷Zn, in mb (Pyykkö, Mol. Phys. 116, 1328, 2018), the last good to 8%. The cores are frozen, so their polarisation is left out. The atoms described are any H, any hydroxyl's O, the nearest metal to any H on metal and, where electrons are trapped, the nearby metal or pair of metals whose spheres gain most s electrons in r²SCAN. Beside an H, those must also match the metals that hold the electrons in our DFT code. If that leaves no O or no metal, the most changed one is added, which is that within 4 Å whose 1s level the defect moves most, up or down. In, Ga and Zn count as bonded to O within 2.65, 2.35 and 2.5 Å, and to H within 2.45, 2.2 and 2.25, and H to O within 1.3.", "film's_making": "The film is modelled by 6 cubic, periodic and stoichiometric cells of 168 atoms, with no surface and no hydrogen of their own. A learned potential cooled each from a melt, at 10 K/ps from 1,900 to 700 K, at no pressure. 2 more of this film's cells were dropped for beginning to crystallise. r²SCAN relaxed the cells to zero pressure, though a cube keeps a shear stress of about 1 GPa, and aged them: it put a vacancy (neutral, and +2) or a proton at each O, or a hydride beside each metal atom, relaxed, undid that and relaxed again, and kept any form that was over 0.04 eV lower with no O–O or metal–metal bond. A wider search can still find lower ones. A sputtered or ALD film isn't made so, and its structure may differ.", "known_errors": "Against PySCF's r²SCAN with all electrons in 11 small molecules, the gradients at In, Ga and Zn were on average 10 to 12% too small with the usual potentials, and 2 to 4% with semicore ones, which free the next s and p shells. With either they were about 4% too small at O, and 3% too large at H. In four cells of amorphous InGaZnO₄, semicore potentials raised In's by 10%, Ga's by 9% and Zn's by 4%. No value here is corrected for that. In five defects' cells with the usual potentials, a cutoff of 600 eV or four k-points moved an element's in r²SCAN by under 1% on average. No larger cell was tried, and no second code has repeated a film.", "lab_check": "Against seven measured couplings of Zn, Ga and O in crystalline oxides and hydroxides, r²SCAN's median miss was 20%, which misses our bar of 15%, LAK's 20% and HSE06's 18%. r²SCAN's were 20 to 26% too small at three Ga, 43% at the one Zn, and up to 17% too large at three O. With semicore potentials, which we tried afterwards, its median miss was 18%. We found none at In or H, or in a film.", "series": "Quadrupole couplings: single H atoms in oxygen vacancies in amorphous In–Ga–Zn oxide (In:Ga:Zn = 5:1:3)", "cell": {"name": "cell 4, site 84", "atoms_with_no_defect": "In40 Ga8 Zn24 O96", "side_Å": 13.02, "film's_density_g/cm³": 6.31}, "charge": "+1", "hydrogen_is": "H on metal", "metals_about_the_vacant_site_in_the_perfect_film": "In2Zn2", "atoms_within_4_Å_of_the_defect_or_described_below,_by_their_numbers_in_this_cell,_xyz_in_Å": "the vacant site: -0.39 0.15 -0.19; H 167: 0.00 0.00 0.00; Zn 65: -0.19 0.84 1.40; In 1: 2.18 -0.32 -0.74; Zn 54: 0.13 -1.87 1.61; In 4: -0.05 2.28 -1.54; O 144: 0.28 2.65 0.56; O 95: 1.68 -2.14 0.23; O 97: 0.92 -0.31 2.64; O 78: -0.86 1.06 -2.91; O 132: 1.89 1.56 -1.63; O 148: 1.20 -1.39 -2.42; Ga 43: -0.33 -0.68 -3.22; O 134: -1.82 -1.86 1.85; O 149: -1.61 0.99 2.70; O 98: -1.79 -1.57 -2.59; O 129: -3.63 0.66 -0.16; Zn 68: -3.22 -0.70 -1.67; O 127: 3.11 0.94 0.74; O 133: -1.99 3.28 -1.13; Zn 58: 1.24 -3.14 -1.49; Zn 53: 2.87 0.06 2.46; Zn 70: -3.40 1.44 1.94; In 28: 2.42 3.10 0.71", "about_this_form": ["The film doesn't go back once this defect is undone, so its changes include a lasting rearrangement."], "nuclei": [{"nucleus": "²H of atom 167", "is": "an H on metal", "neighbours_(and_how_many_O_each_metal_has)": "Zn at 1.64 Å (3 O), In at 2.33 Å (5 O); nearest O at 2.73 and 2.73 Å", "C_Q_MHz": {"r²SCAN": 0.046, "LAK": 0.048, "HSE06": 0.048}, "η": {"r²SCAN": 0.03, "LAK": 0.02, "HSE06": 0.03}}, {"nucleus": "¹⁷O of atom 78", "is": "the most changed O within 4 Å", "neighbours_(and_how_many_O_each_metal_has)": "Ga at 1.84 Å (4 O), Zn at 1.96 Å (4 O), In at 2.01 Å (5 O)", "from_the_defect_Å": 2.9, "in_the_perfect_film": "Ga at 1.90 Å (4 O), Zn at 2.05 Å (4 O), In at 2.12 Å (6 O), Zn at 2.24 Å (4 O)", "moved_from_there_Å": 0.51, "in_the_perfect_film_in_r²SCAN": {"C_Q_MHz": 2.49, "η": 0.82}, "C_Q_MHz": {"r²SCAN": 4.69, "LAK": 4.3, "HSE06": 4.93}, "η": {"r²SCAN": 0.48, "LAK": 0.51, "HSE06": 0.49}}, {"nucleus": "⁶⁷Zn of atom 65", "is": "the nearest metal to an H on metal", "neighbours": "O at 1.93, 2.02 and 2.06 Å; H at 1.64 Å; nearest metal Zn at 2.74 Å", "from_the_defect_Å": 1.64, "in_the_perfect_film": "O at 1.94, 1.98, 1.98 and 1.98 Å; nearest metal Zn at 2.88 Å", "moved_from_there_Å": 0.24, "in_the_perfect_film_in_r²SCAN": {"C_Q_MHz": 16.6, "η": 0.82}, "C_Q_MHz": {"r²SCAN": 24.0, "LAK": 24.4, "HSE06": 24.6}, "η": {"r²SCAN": 0.87, "LAK": 0.88, "HSE06": 0.91}}], "other_atoms_within_4_Å": {"columns": "the atom (and its neighbours), its distance from the defect in Å, C_Q in MHz in the perfect film in r²SCAN, the same here in r²SCAN, LAK and HSE06, and η here in r²SCAN", "rows": ["In 1 (5 O and 1 H, was 6 O) 2.33 -266 215 214 -225 0.98", "Zn 54 (4 O) 2.47 21.5 23.8 24.4 24.1 0.02", "In 4 (5 O, was 6 O) 2.54 -175 231 228 243 0.55", "O 144 (In3Zn) 2.70 2.40 1.78 1.75 1.77 0.71", "O 95 (In2Zn2) 2.73 -1.73 -1.66 -1.45 -1.90 0.64", "O 97 (Zn4) 2.81 1.66 2.37 2.26 2.45 0.21", "O 132 (In3) 2.94 4.86 4.18 3.88 4.43 0.52", "O 148 (In2GaZn) 3.04 -3.70 -3.38 -3.20 -3.48 0.61", "Ga 43 (4 O) 3.13 14.3 11.8 11.8 12.2 0.24", "O 134 (InGaZn, was InGaZn2) 3.19 3.73 6.20 5.78 6.42 0.31", "O 149 (In2Zn2) 3.25 2.37 2.44 2.40 2.51 0.70", "O 98 (GaZn2) 3.26 4.46 4.76 4.40 4.94 0.69", "O 129 (In2Zn2) 3.28 1.53 3.22 3.00 3.36 0.42", "Zn 68 (4 O) 3.30 35.0 -22.2 -22.5 -23.3 0.45", "O 127 (In3Zn) 3.33 1.32 1.78 1.79 1.85 0.36", "O 133 (In4) 3.64 -1.36 1.18 1.12 1.25 0.92", "Zn 58 (4 O) 3.69 -28.2 -26.5 -26.8 -27.7 0.28", "Zn 53 (4 O) 3.78 15.4 14.0 14.2 14.2 0.47", "Zn 70 (5 O) 3.91 21.7 -16.6 -16.9 -17.1 0.47", "In 28 (5 O) 4.00 -172 119 118 125 0.75"]}, "run_times": ["r²SCAN ground state, with core levels and field gradients, in VASP, 2 runs (168 atoms): 646 to 714 s each on 16 vCPUs (AMD EPYC).", "LAK ground state, with core levels and field gradients, in VASP (168 atoms): 664 s on 16 vCPUs (AMD EPYC).", "HSE06 ground state, with core levels and field gradients, in VASP (168 atoms): 2,744 s on 16 vCPUs (Intel Xeon)."]}